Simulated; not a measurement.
{"formula": "Tl6RuF12", "space_group": "P-1", "property": "orbital make-up of the electronic states", "method": {"name": "r²SCAN, with Löwdin's projections of the states", "program": "our DFT code", "known_error": "In our tests on 61 crystals, our DFT code and VASP agreed within 0.05 eV on a centre and 1 point on a share nine times in ten, but another choice of orbitals often changes a share by 10 to 60% of itself, and typically moves a centre by 0.1 eV, or by 0.3 for an early metal's d and 0.7 for a metal's p."}, "notes": ["Our DFT code projects the states on free atoms' orbitals, made orthogonal by Löwdin's method, and our own script averages over energy, so counts and shares are approximate.", "A shell's centre is the mean energy of the middle 80% of its filled states, over all its element's atoms, and its marks are the means around their 10% and 90% points. Its count includes its share of the bonds, so a formally empty shell has one too.", "What a shell has below the lowest energy that is counted, as in the 2s bands of N, O and F, is left out, so its count can be short.", "Energies are from the valence-band top, and states are counted down to −12 eV, or −17 for Tl 6s. A shell may have gaps between its marks, so its centre is a mean and needn't be a level. Weight in a distant band can pull a mark far out, and the centre too.", "The shares of the highest filled and the lowest empty state are means over any states that are degenerate with them. Those within 0.3 eV can differ, since a flatter band nearby can outweigh that state.", "The rest of the states lies in shells that aren't named, such as most elements' outer s, or in no orbital, as between the atoms. Most metals' empty p shells aren't projected on, so their neighbours' counts and shares take in part of that weight.", "These states are calculated without spin–orbit coupling, which would split Tl 6p.", "The remaining notes are on the crystal's structure and ground state.", "The magnetic orders were compared without spin–orbit coupling, which is strong on Ru, and can change which is lowest.", "r²SCAN can choose the wrong magnetic order, or give one to a crystal that really has none."], "caution": "The crystal's structure or ground state is in some doubt; see the notes after the results.", "structure": {"cell": {"a": 6.847, "b": 7.559, "c": 14.931, "alpha": 97.63, "beta": 103.19, "gamma": 97.88}, "sites": [["Tl", "2i", 0.0609, 0.3102, 0.3316], ["Tl", "2i", 0.1508, 0.3292, 0.8334], ["Tl", "2i", 0.1713, 0.8307, 0.436], ["Tl", "2i", 0.2075, 0.8786, 0.9463], ["Tl", "2i", 0.3012, 0.4915, 0.0953], ["Tl", "2i", 0.3882, 0.3417, 0.5936], ["Ru", "2i", 0.445, 0.0869, 0.2677], ["F", "2i", 0.0048, 0.2939, 0.9695], ["F", "2i", 0.0177, 0.3686, 0.1948], ["F", "2i", 0.0377, 0.1575, 0.4405], ["F", "2i", 0.1105, 0.4717, 0.6495], ["F", "2i", 0.1586, 0.0391, 0.2729], ["F", "2i", 0.2684, 0.8671, 0.7361], ["F", "2i", 0.2766, 0.4951, 0.4487], ["F", "2i", 0.3532, 0.6023, 0.9467], ["F", "2i", 0.3639, 0.1041, 0.1416], ["F", "2i", 0.4127, 0.34, 0.3023], ["F", "2i", 0.4588, 0.8341, 0.2392], ["F", "2i", 0.4783, 0.9241, 0.6028]], "relaxed_in": "r²SCAN", "starting_structure": "a calculated one from the Alexandria database"}, "values": {"filled_shells": {"Tl 6s": {"electrons_per_atom": 1.6, "centre_eV": -3.14, "lower_mark_eV": -6.1, "upper_mark_eV": -0.8}, "Tl 6p": {"electrons_per_atom": 0.5, "centre_eV": -3.68, "lower_mark_eV": -5.9, "upper_mark_eV": -1.1}, "Ru 4d": {"electrons_per_atom": 5.6, "centre_eV": -3.86, "lower_mark_eV": -7.1, "upper_mark_eV": -0.2}, "F 2p": {"electrons_per_atom": 5.6, "centre_eV": -4.12, "lower_mark_eV": -6.3, "upper_mark_eV": -2.2}}, "shares_within_0.3_eV_of_the_valence_band_top_percent": {"Ru 4d": 69, "F 2p": 25, "Tl 6s": 3, "Tl 6p": 1, "the rest": 2}, "shares_within_0.3_eV_of_the_conduction_band_bottom_percent": {"Ru 4d": 74, "F 2p": 23, "Tl 6p": 1, "Tl 6s": 1, "the rest": 1}, "shares_of_the_highest_filled_state_percent": {"Ru 4d": 66, "F 2p": 27, "Tl 6s": 5, "Tl 6p": 1, "the rest": 2}, "shares_of_the_lowest_empty_state_percent": {"Ru 4d": 74, "F 2p": 22, "Tl 6p": 2, "Tl 6s": 1, "the rest": 1}, "other_spins_edge_below_the_valence_band_top_eV": 0.44, "other_spins_edge_above_the_conduction_band_bottom_eV": 0.67, "top_and_bottom_have_opposite_spins": false}, "ground_state": {"method": "r²SCAN", "program": "our DFT code", "energy_above_hull_meV_per_atom": 43, "magnetic_order": "ferromagnetic", "kind_of_order_is_decided_in_this_method": false}, "notes_on_the_results": {"notes": ["The remaining notes are on the crystal's structure and ground state.", "The crystal's relaxation began in space group R-3 with 19 atoms in the primitive cell, and didn't keep that symmetry.", "The magnetic order is undecided, since the lowest states are too close to rank with confidence.", "Without a U, the gap in r²SCAN of a compound with moments on an open d shell can be several times too narrow."]}, "run_times": {"this_property": ["Our DFT code, r²SCAN single point with density of states (76 atoms, 60 k-points, 192-point k-mesh for the density of states, spin-polarised): 32 min on 32 vCPUs (Intel Xeon)."]}}